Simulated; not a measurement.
{"formula": "GaPCl", "space_group": "R-3m", "property": "spin–orbit splittings at the band edges", "method": {"name": "r²SCAN with spin–orbit coupling", "program": "dft", "known_error": "In our tests on 11 semiconductors with no atom heavier than tellurium, r²SCAN's split-off energies were typically 5% under the measured ones (in Carrier and Wei, arXiv:cond-mat/0403409), while its gaps are usually too narrow, and its spin splittings have had only one test against measurement (Sakano et al., arXiv:1205.3005)."}, "notes": ["The bands, and so the gap, were made self-consistent with spin–orbit coupling, with no atom moved.", "The crystal has an inversion, which with time reversal keeps every level twofold, so no band's spins are split.", "Coordinates of k are in the reciprocal axes of the conventional cell.", "The remaining notes are on the crystal's structure and ground state.", "The gap in r²SCAN+rVV10 is typically 20 to 30% too narrow, by our tests."], "values": {"r²SCAN_gap_without_the_coupling_eV": 1.25, "r²SCAN_gap_with_the_coupling_eV": 1.22, "valence_top_at": "zone-boundary point k = (0, 0, 1.5)", "conduction_bottom_at": "zone-boundary point k = (0, 0, 1.5)", "valence_spin_splitting_meV": 0, "valence_spin_splitting_coefficient_α_eV_Å": 0, "conduction_spin_splitting_meV": 0, "conduction_spin_splitting_coefficient_α_eV_Å": 0}, "structure": {"cell": {"a": 3.881, "c": 32.552}, "sites": [["Ga", "6c", 0, 0, 0.2248], ["P", "6c", 0, 0, 0.4662], ["Cl", "6c", 0, 0, 0.2901]], "relaxed_in": "r²SCAN+rVV10", "starting_structure": "a calculated one from the Alexandria database"}, "ground_state": {"method": "r²SCAN+rVV10", "program": "dft", "energy_above_hull_meV_per_atom": 36, "magnetic_order": "none"}, "notes_on_the_results": {"notes": ["Without the coupling, neither edge is a threefold level that lies clear of the other bands, so no split-off energy is given.", "The remaining notes are on the crystal's structure and ground state.", "The crystal's relaxation began in space group C2/m with 6 atoms in the primitive cell, and ended within 0.03 Å of the higher symmetry of space group R-3m."]}, "run_times": {"this_property": ["r²SCAN single point, 2 runs (6 atoms): 7 s (72 k-points) and 12 s (300 k-points) on 4 vCPUs (Intel Xeon).", "r²SCAN single point with band energies, 2 runs (6 atoms, 72 k-points): 6 s (bands at 18 k-points) and 11 s (bands at 137 k-points) on 4 vCPUs (Intel Xeon).", "r²SCAN+SOC single point with band energies (6 atoms, 72 k-points, with a search for the band edges over many further k-points): 8 s on 16 vCPUs (Intel Xeon).", "Together these used 4.5 vCPU-minutes."]}}